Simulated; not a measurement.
{"formula": "Al3O3(PO4)", "space_group": "R3m", "property": "surface energy and band edges", "of": {"face": "(1 1 -2 0)", "terminations": ["half a plane of O, with AlO at 0.21 Å beneath it as cut", "half a plane of O, with AlO3P at 1.26 Å beneath it as cut"]}, "method": {"name": "r²SCAN on a slab", "program": "dft"}, "notes": ["The cut leaves half of one plane on each side, and a face that ends in a whole plane can have very different values.", "The cut breaks 12.1 Al–O (1.78 to 2.04 Å) and 1.7 P–O (1.51 Å) bonds per nm², for the two new faces together.", "The slab's two sides differ, so its energy and stress are their means, and any pair of numbers is in the order of the terminations.", "The slab is bare and stoichiometric. A learned potential (PET-OMat) chose its cut.", "The remaining notes are on the crystal's structure and ground state.", "The gap in r²SCAN is typically 20 to 30% too narrow, by our tests."], "caution": "Some of these results are doubtful; see the notes after them.", "structure": {"cell": {"a": 7.701, "c": 6.509}, "sites": [["Al", "9b", 0.1272, 0.8728, 0], ["P", "3a", 0, 0, 0.5832], ["O", "3a", 0, 0, 0.8266], ["O", "9b", 0.2063, 0.7937, 0.7723], ["O", "9b", 0.2245, 0.7755, 0.188]], "relaxed_in": "r²SCAN", "starting_structure": "a calculated one, made by putting other elements into a structure from the Materials Project or the Crystallography Open Database and relaxing it with the learned potential PET-OMat", "slab": {"atoms": 110, "thickness_A": 19.3, "surface_cell": {"a": 6.51, "b": 9.15, "gamma": 76.3}}}, "values": {"mean_surface_energy_J_per_m2": null, "ionisation_energy_eV": null, "electron_affinity_eV": null}, "ground_state": {"method": "r²SCAN", "program": "dft", "energy_above_hull_meV_per_atom": 18, "magnetic_order": "none"}, "notes_on_the_results": {"notes": ["As cut, the slab has an electric field inside, from a polar cut or from charge that passes between its sides, and it wasn't relaxed. Another termination of this face needn't have one. Such a field tilts a slab's levels, and makes its energy depend on its thickness. So its figures are unreliable, and none is given as a value."], "on_the_method": {"known_error": "None applies, since it gives no value."}}, "run_times": {"this_property": ["The learned potential PET-OMat, first guess at the structure, which DFT may not use (11 atoms): 10 s on 4 vCPUs (Intel Xeon).", "The learned potential PET-OMat, screening and relaxations of candidate slabs, 5 runs (at most 128 atoms): from 2.7 min (1 face) to 7.8 min (13 faces) on 16 vCPUs, summing to 19 min.", "r²SCAN single point, 18 runs: from 19 s (55 atoms, 25 k-points, cell with vacuum) to 4.0 min (132 atoms, 45 k-points, cell with vacuum) on 16 vCPUs, summing to 23 min.", "r²SCAN single point, 10 runs: from 9 s (11 atoms, 130 k-points) to 2.1 min (11 atoms, 1,694 k-points) on 4 vCPUs, summing to 4.7 min.", "r²SCAN relaxation in a fixed cell, 2 runs (12 k-points, cell with vacuum): 11 s (33 atoms, 5 steps) and 30 s (55 atoms, 6 steps) on 16 vCPUs (Intel Xeon).", "r²SCAN single point with band energies (55 atoms, 20 k-points, bands at 29 k-points, cell with vacuum): 65 s on 16 vCPUs (Intel Xeon).", "r²SCAN single point with band energies, 2 runs (11 atoms, bands at 1 k-point): 4 s (54 k-points) and 5 s (80 k-points) on 4 vCPUs (Intel Xeon).", "HSE06 single point with band energies (11 atoms, 54 k-points, bands at 1 k-point): 7 s on 16 vCPUs (Intel Xeon).", "HSE06 single point (33 atoms, 6 k-points, cell with vacuum): 20 s on 16 vCPUs (Intel Xeon).", "Together these used 12 vCPU-hours.", "These runs were for 7 cuts of its faces together."]}}